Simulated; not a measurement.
{"formula": "C15H13NO3", "space_group": "P-1", "property": "Bader charges", "method": {"name": "r²SCAN+rVV10, with Bader's analysis of the density", "program": "our DFT code", "known_error": "In our tests on over 100 crystals, our DFT code's and VASP's mean charges of an element differed by 0.01 e in the median, and by about 0.3 e at most, in perchlorates, where our DFT code's match a calculation with all the electrons."}, "notes": ["Sites are numbered by element in the order of the structure's list, and are given only where an element's atoms differ by 0.05 e or more.", "A Bader charge is not an oxidation state: in a salt it's usually smaller, and in an alloy it also counts how the atoms share the space.", "Our own script averages the atoms' charges, and gives any maximum of the density on a bond between two like atoms of a non-metal or metalloid to those atoms.", "The remaining notes are on the crystal's structure and ground state.", "In a crystal of molecules, the gap in r²SCAN+rVV10 was typically 35 to 45% narrower than by G₀W₀ in our tests."], "structure": {"cell": {"a": 8.038, "b": 7.825, "c": 10.683, "alpha": 88.48, "beta": 78.34, "gamma": 59.96}, "sites": [["C", "2i", -0.0048, 0.2153, 0.4168], ["C", "2i", 0.0442, 0.7188, 0.4558], ["C", "2i", 0.1281, 0.283, 0.5689], ["C", "2i", 0.1423, 0.8041, 0.6318], ["C", "2i", 0.1997, 0.1659, 0.3531], ["C", "2i", 0.2214, 0.6683, 0.3717], ["C", "2i", 0.215, 0.5238, 0.9125], ["C", "2i", 0.2471, 0.9289, 0.0168], ["C", "2i", 0.2489, 0.0185, 0.9033], ["C", "2i", 0.3196, 0.7562, 0.5482], ["C", "2i", 0.3593, 0.6885, 0.4197], ["C", "2i", 0.3986, 0.2034, 0.1638], ["C", "2i", 0.4027, 0.2967, 0.0493], ["C", "2i", 0.4213, 0.7707, 0.0402], ["C", "2i", 0.4252, 0.9509, 0.8128], ["H", "2i", 0.061, 0.6349, 0.9191], ["H", "2i", 0.1144, 0.8559, 0.7311], ["H", "2i", 0.104, 0.4034, 0.2417], ["H", "2i", 0.1107, 0.9797, 0.0873], ["H", "2i", 0.1154, 0.1425, 0.8834], ["H", "2i", 0.2595, 0.4053, 0.8393], ["H", "2i", 0.2486, 0.6152, 0.2728], ["H", "2i", 0.299, 0.0064, 0.3315], ["H", "2i", 0.3061, 0.5923, 0.8893], ["H", "2i", 0.4305, 0.77, 0.5827], ["H", "2i", 0.4202, 0.7007, 0.1287], ["H", "2i", 0.4234, 0.023, 0.7247], ["H", "2i", 0.5009, 0.6505, 0.3588], ["O", "2i", 0.1496, 0.3359, 0.6674], ["O", "2i", 0.2254, 0.449, 0.0358], ["O", "2i", 0.2699, 0.2153, 0.4609], ["N", "2i", 0.2163, 0.2641, 0.2451]], "relaxed_in": "r²SCAN+rVV10", "starting_structure": "a measured one from the Crystallography Open Database"}, "values": {"mean_charges_e": {"C": 0.24, "H": 0.09, "O": -1.16, "N": -1.29}, "charges_of_unlike_sites_e": {"C1": -0.03, "C2": -0.03, "C3": 1.62, "C4": -0.01, "C5": 0.82, "C6": -0.02, "C7": 0.43, "C8": -0.03, "C9": -0.04, "C10": -0.03, "C11": -0.03, "C12": 0.42, "C13": 0.53, "C14": -0.02, "C15": -0.04, "H1": 0.06, "H2": 0.07, "H3": 0.48, "H4": 0.03, "H5": 0.05, "H6": 0.06, "H7": 0.08, "H8": 0.09, "H9": 0.04, "H10": 0.1, "H11": 0.04, "H12": 0.06, "H13": 0.07, "O1": -1.24, "O2": -1.16, "O3": -1.08}, "mean_basin_volumes_Å3": {"C": 9.6, "H": 6.1, "O": 15.6, "N": 12.8}}, "ground_state": {"method": "r²SCAN+rVV10", "program": "our DFT code", "energy_above_hull_meV_per_atom": 206, "magnetic_order": "none"}, "notes_on_the_results": {"notes": ["The remaining notes are on the crystal's structure and ground state.", "Its volume ends 7% smaller than in the measured structure from which it began. The calculation leaves out thermal and zero-point expansion."]}, "run_times": {"this_property": ["Our DFT code, r²SCAN+rVV10 single point with Bader charges (64 atoms, 75 k-points): 69 s on 16 vCPUs (Intel Xeon)."]}}